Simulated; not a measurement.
{"title": "On bare bixbyite In₂O₃(111), one In atom takes 3 Cl and then 1 CO", "sort": "ligand addition", "process": "A model of a step in thermal atomic layer etching. Materials and reagents are varied systematically, so this pair needn't be a known or workable etch.", "surface": "bare bixbyite In₂O₃(111). The reacting atom is one of the top In atoms, chosen for its low coordination. It starts with 5 O as neighbours.", "notation": "Each energy is that of its equation's right side less the left, so it's negative where energy is released. What isn't in square brackets is a gas.", "series": [{"series": "On oxides, a metal atom takes 3 Cl and then 1 CO", "what_changes": "the surface", "here": "bare bixbyite In₂O₃(111)"}, {"series": "On the (111) face of a bixbyite oxide, a metal atom takes 3 Cl and then 1 CO", "what_changes": "the compound", "here": "In₂O₃"}, {"series": "On bare bixbyite In₂O₃(111), one In atom takes 3 Cl and then 1 of a neutral base", "what_changes": "the ligand", "here": "CO"}, {"series": "On bare bixbyite In₂O₃(111), one In atom takes 3 Cl and then one CO after another", "what_changes": "their number", "here": 1}], "method": {"slab": "The slab was cut from the bulk crystal, with 3 trilayers, of which the lowest is held. Its back is bare and relaxed. For this record DFT relaxed all but the 40 held atoms of the slab's 120 (In₄₈O₇₂), in a periodic cell of 14.32 by 14.32 Å at 120° (1.78 nm²) that is 27.5 Å high.", "dft": "Plane-wave PAW DFT in our DFT code, with a cutoff of 570 eV (around which the plane waves fade out), the Γ point alone, Gaussian smearing of 0.02 eV and a dipole correction. Each gas is one molecule in a box, at the same cutoff. Structures were converged on r²SCAN+rVV10's own forces, to 0.03 eV/Å unless a doubt says otherwise, by our optimiser, in which a learned potential only chooses the next point. Each energy is then a single point with a search for lower electronic states, magnetic ones included. The values in HSE06-D3(BJ), rev-vdW-DF2, RPBE and ωB97M-V are such single points on r²SCAN+rVV10's structures, and not those methods' own minima or saddles. RPBE has no dispersion term, so can put a state that dispersion binds, as it does a large adsorbed molecule, far too high.", "search": "Each changed surface was searched with the potential PET-MAD-S 1.6, learned from r²SCAN without spin, with D3(BJ) added, in 480 to 816 relaxations from random starts, short hot dynamics, ligands placed anew, hops of anions and hops of protons. Only forms in which every ligand is whole and bonded to the reacting atom, and no other metal atom has moved by over 1.6 Å, were counted. Those counts include a deeper search, from new starts and with more moves of anions, for the surface with 3 Cl on its In atom and 3 H on its O atoms, the surface with 3 Cl and 1 CO on its In atom and 3 H on its O atoms and the surface without its In atom and with 3 H in its place. Some of its starts had the Cl and OH where other ligands' searches had put them. The vacancy was also searched without the limit on moves, which gained 0.1 eV at most. More starts were then made from these states' forms and their relatives' (with other ligands, or more or fewer, on this slab or a like one), and most were first relaxed and ranked with a second learned potential. Such a start led DFT to the given form of [the surface with 3 Cl on its In atom and 3 H on its O atoms] and [the surface with 3 Cl and 1 CO on its In atom and 3 H on its O atoms]. This record's counts and times leave out that ranking, and the starts that weren't kept. Molecules' shapes and spins were searched with the learned potential OrbMol-v2. DFT relaxed the lowest one or few of each, and its own lowest is given. A lower form may exist.", "crystal": "The bulk crystal is In₂O₃ in the space group Ia-3, relaxed in r²SCAN+rVV10, with a 3×3×3 mesh of k-points."}, "known_errors": ["This sort of step hasn't been checked against measurements on surfaces.", "A search with twice the effort and another seed led DFT to a form of one of the changed surfaces over 0.1 eV lower in 11 of 46 repeated cases (by up to 1.33 eV). Those repeats were made without any deeper search. On halides, slabs with 1.5 to 2.1 times the atoms changed 12 cases' energies by 0.076 eV on average (2.1% of their mean size), and by at most 0.22. VASP, on the same structures and where it found the same total moments, changed 26 cases' energies by 0.035 eV on average (1.3% of their mean size), and by at most 0.18. A finer k-mesh changed 24 cases' energies by 0.007 eV on average (0.2% of their mean size), and by at most 0.08.", "With two or more ligands on the atom, one search alone can miss a far lower form. ", "Molecules and crystals passed our check of the changes between like cases, against measured or tabulated enthalpies, which include the vibrations that these energies lack. r²SCAN+rVV10's mean errors, with their shares of the enthalpies' mean size, were 0.17 eV (5%) for 19 sublimations of halides, 0.10 eV (9%) for 13 gaseous dimers and adducts, 0.31 eV (33%) for 9 gas reactions that each exchange two to four F for Cl (half of it from InF₃ alone) and 0.33 eV (35%) for 4 reactions that form gaseous acetylacetonates. In the first two groups its values mostly lie above the enthalpies. On r²SCAN+rVV10's structures the four shares were 4, 8, 50 and 52% in HSE06-D3(BJ); 11, 10, 39 and 46% in rev-vdW-DF2; 43, 42, 41 and 53% in RPBE; 4, 5, 35 and 24% in ωB97M-V.", "Energies are electronic ones, extrapolated to no smearing, with no zero-point, thermal or entropy terms and no spin–orbit coupling. They hold for this slab and coverage, and the slab's size wasn't varied for this case.", "These are differences between minima. No barrier was calculated, nor any decomposition of the ligands, and each gas is the one written molecule, though some would condense or form larger ones."], "values": [{"quantity": "energy to take up the last ligand", "definition": "[the surface with 3 Cl on its In atom and 3 H on its O atoms] + CO → [the surface with 3 Cl and 1 CO on its In atom and 3 H on its O atoms]", "eV": {"r²SCAN+rVV10": -0.15, "HSE06-D3(BJ)": -0.16, "rev-vdW-DF2": -0.18, "RPBE": -0.05, "ωB97M-V": -0.2}, "agreement": "The 4 methods with dispersion agree on the sign, and span 0.05 eV, or 33% of r²SCAN+rVV10's value. RPBE, without dispersion, has the same sign as r²SCAN+rVV10."}, {"quantity": "energy for the atom to leave with its ligands", "definition": "[the surface with 3 Cl and 1 CO on its In atom and 3 H on its O atoms] → [the surface without its In atom and with 3 H in its place] + InCl₃(CO)", "eV": {"r²SCAN+rVV10": 3.69, "HSE06-D3(BJ)": 3.54, "rev-vdW-DF2": 2.92, "RPBE": 1.02, "ωB97M-V": 3.8}, "agreement": "The 4 methods with dispersion agree on the sign, and span 0.88 eV, or 24% of r²SCAN+rVV10's value. RPBE, without dispersion, has the same sign as r²SCAN+rVV10."}, {"quantity": "energy of the whole removal from this site", "definition": "[the starting surface] + 3 HCl + CO → [the surface without its In atom and with 3 H in its place] + InCl₃(CO)", "eV": {"r²SCAN+rVV10": -1.7, "HSE06-D3(BJ)": -1.81, "rev-vdW-DF2": -1.58, "RPBE": -1.7, "ωB97M-V": -1.67}, "agreement": "The 4 methods with dispersion agree on the sign, and span 0.23 eV, or 14% of r²SCAN+rVV10's value. RPBE, without dispersion, has the same sign as r²SCAN+rVV10."}, {"quantity": "energy of the whole removal from the bulk crystal", "definition": "[one In atom's share of the bulk crystal] + 3 HCl + CO → InCl₃(CO) + 1.5 H₂O", "eV": {"r²SCAN+rVV10": -0.47, "HSE06-D3(BJ)": -0.67, "rev-vdW-DF2": -0.66, "RPBE": -1.39, "ωB97M-V": -0.49}, "agreement": "The 4 methods with dispersion agree on the sign, and span 0.20 eV, or 43% of r²SCAN+rVV10's value. RPBE, without dispersion, has the same sign as r²SCAN+rVV10."}], "notes": ["In the search for the surface with 3 Cl on its In atom and 3 H on its O atoms, the learned potential met a form 0.98 eV below the given one, in which a ligand was no longer bonded to the reacting atom, and which DFT didn't calculate. That form was passed over, so the state may be metastable.", "With 3 Cl, 3 of the surface's own O have changed site. That state's energy includes this, on which the methods can differ much.", "With 3 Cl, a ligand is mainly bonded to a neighbouring In atom.", "In the search for the surface with 3 Cl and 1 CO on its In atom and 3 H on its O atoms, the learned potential met a form 1.51 eV below the given one, in which a ligand broke up or bonded to another atom than a metal's, and which DFT didn't calculate. That form was passed over, so the state may be metastable.", "With 3 Cl and 1 CO, 1 Cl lies under the surface, and no way there was calculated. So that state's energy isn't that of binding on top.", "With 3 Cl and 1 CO, 2 of the surface's own O have changed site. That state's energy includes this, on which the methods can differ much."], "states": {"about": "All of these are r²SCAN+rVV10's, unless a key names another method. An atom's number is its place in the cell, and a bonded neighbour is any atom within about 1.3 times the sum of the covalent radii. A slab's gap and edges are those of the whole thin slab at its k-points, surface states and underside included, so they aren't the material's own. Where a molecule has no bound empty level, its LUMO is a state of its box. The dipole is the whole cell's, and is positive where its positive end is on top. Numbers differ from state to state. Positions are those of the reacting atom, its ligands and their bonded neighbours, or of the atoms around a vacancy, with the vacuum along +z.", "each": [{"state": "the starting surface", "formula": "In₄₈O₇₂", "bonded_neighbours_Å": {"In107": "O116 2.10, O78 2.13, O109 2.13, O110 2.15, O89 2.30"}, "bonds_that_tie_it_to_the_surface_Å": {"In107": [2.1, 2.13, 2.13, 2.15, 2.3]}, "bader_charges_e": {"In107": 1.91}, "gap_eV": {"r²SCAN+rVV10": 1.42, "HSE06-D3(BJ)": 2.39}, "band_edges_from_the_vacuum_eV": {"r²SCAN+rVV10": {"highest_filled": -6.51, "lowest_empty": -5.09}, "HSE06-D3(BJ)": {"highest_filled": -7.19, "lowest_empty": -4.8}}, "dipole_e_Å": 0.0, "positions_Å": "O78 5.51 3.12 10.99; O89 3.23 4.23 12.35; In107 5.17 3.21 13.09; O109 6.97 2.15 13.48; O110 5.53 5.29 13.48; O116 3.66 1.83 13.58"}, {"state": "the surface with 3 Cl on its In atom and 3 H on its O atoms", "formula": "In₄₈H₃O₇₂Cl₃", "other_starts_relaxed_by_dft_lie_higher_by_eV": [0.63, 0.97, 0.97, 1.12, 1.3, 1.31, 1.39], "bonded_neighbours_Å": {"In107": "O110 2.00, O78 2.12, O89 2.14, Cl124 2.54, Cl125 2.68", "H121": "O109 0.96", "H122": "O116 0.96", "H123": "O118 0.96"}, "bonds_that_tie_it_to_the_surface_Å": {"In107": [2.0, 2.12, 2.14]}, "ligands'_bonds_to_metal_atoms_Å": ["Cl: Cl124–In93 2.80, Cl124–In105 2.70, Cl124–In107 2.54", "Cl: Cl125–In102 2.52, Cl125–In107 2.68", "Cl: Cl126–In99 2.52, Cl126–In106 2.82, Cl126–In107 3.08"], "rise_from_its_starting_place_Å": 0.02, "bader_charges_e": {"In107": 1.84, "Cl124": -0.61, "Cl125": -0.64, "Cl126": -0.65, "sum over the ligands": -1.89}, "gap_eV": {"r²SCAN+rVV10": 1.5, "HSE06-D3(BJ)": 2.49}, "dipole_e_Å": 0.3}, {"state": "the surface with 3 Cl and 1 CO on its In atom and 3 H on its O atoms", "formula": "In₄₈CH₃O₇₃Cl₃", "other_starts_relaxed_by_dft_lie_higher_by_eV": [0.91, 0.91, 1.06, 1.11, 1.11, 1.12, 1.27], "bonded_neighbours_Å": {"In107": "O116 2.05, O110 2.06, O89 2.24, C127 2.52, Cl126 2.57, Cl124 2.82, Cl125 2.96", "H121": "O78 0.96", "H122": "O109 0.96", "H123": "O120 0.96"}, "bonds_that_tie_it_to_the_surface_Å": {"In107": [2.05, 2.06, 2.24]}, "ligands'_bonds_to_metal_atoms_Å": ["Cl: Cl124–In99 2.88, Cl124–In106 2.66, Cl124–In107 2.82", "Cl: Cl125–In102 2.71, Cl125–In105 2.83, Cl125–In107 2.96", "Cl: Cl126–In55 2.62, Cl126–In60 2.63, Cl126–In107 2.57", "CO: C127–In107 2.52"], "rise_from_its_starting_place_Å": 0.7, "bader_charges_e": {"In107": 1.87, "Cl124": -0.67, "Cl125": -0.68, "Cl126": -0.69, "C127": 1.2, "sum over the ligands": -2.01}, "gap_eV": {"r²SCAN+rVV10": 1.44, "HSE06-D3(BJ)": 2.41}, "band_edges_from_the_vacuum_eV": {"r²SCAN+rVV10": {"highest_filled": -6.18, "lowest_empty": -4.74}, "HSE06-D3(BJ)": {"highest_filled": -6.9, "lowest_empty": -4.49}}, "dipole_e_Å": 0.23, "positions_Å": "In55 5.39 1.08 9.69; In60 7.24 4.21 9.87; O78 10.23 8.15 14.33; O89 3.25 4.13 12.22; In99 7.36 -0.20 12.99; In102 3.50 6.25 12.92; In105 1.70 2.80 13.11; In106 9.15 3.05 13.04; In107 4.71 3.49 13.79; O109 9.08 -0.77 14.28; O110 5.41 5.42 13.60; O116 3.50 1.83 13.86; O120 1.72 -0.99 14.10; H121 10.17 8.05 15.29; H122 9.02 -0.73 15.24; H123 1.74 -0.86 15.06; Cl124 7.12 2.21 14.54; Cl125 2.35 4.85 14.94; Cl126 5.89 2.78 11.62; C127 4.80 3.60 16.31; O128 4.77 3.66 17.43"}, {"state": "CO", "formula": "CO", "bader_charges_e": {"C1": 1.21}}, {"state": "the surface without its In atom and with 3 H in its place", "formula": "In₄₇H₃O₇₂", "other_starts_relaxed_by_dft_lie_higher_by_eV": [0.07, 0.17], "bonded_neighbours_Å": {"H120": "O108 1.00", "H121": "O109 0.97", "H122": "O115 0.96", "O108": "H120 1.00, In106 2.19, In99 2.20", "O78": "In60 2.15, In55 2.18, In63 2.21", "O89": "In102 2.10, In105 2.11, In63 2.19", "O109": "H121 0.97, In104 2.14, In102 2.18", "O115": "H122 0.96, In93 2.16, In105 2.16"}, "gap_eV": {"r²SCAN+rVV10": 1.46, "HSE06-D3(BJ)": 2.44}, "dipole_e_Å": 0.03, "positions_Å": "O78 5.58 3.09 11.04; O89 3.15 4.25 12.43; O108 6.95 2.18 13.29; O109 5.50 5.57 13.58; O115 3.37 1.67 13.91; H120 6.40 2.57 12.55; H121 5.46 4.63 13.36; H122 4.22 2.13 13.91"}, {"state": "InCl₃(CO)", "formula": "InCOCl₃", "bonded_neighbours_Å": {"In1": "Cl3 2.31, Cl2 2.31, Cl4 2.32, C5 2.54"}, "bader_charges_e": {"In1": 1.65, "Cl2": -0.57, "Cl3": -0.57, "Cl4": -0.57, "C5": 1.2}, "homo_lumo_gap_eV": {"r²SCAN+rVV10": 4.57, "HSE06-D3(BJ)": 5.81}, "positions_Å": "In1 8.08 9.37 7.57; Cl2 6.03 9.31 6.50; Cl3 8.35 10.73 9.43; Cl4 9.95 8.54 6.49; C5 7.67 7.25 8.92; O6 7.50 6.31 9.51"}, {"state": "HCl", "formula": "HCl", "bonded_neighbours_Å": {"H1": "Cl2 1.28"}, "bader_charges_e": {"H1": 0.29, "Cl2": -0.29}}, {"state": "H₂O", "formula": "H₂O", "bonded_neighbours_Å": {"H1": "O2 0.96"}, "bader_charges_e": {"H1": 0.57, "O2": -1.14}}]}, "run_times": ["r²SCAN+rVV10 relaxation in our DFT code, with the learned potential PET-MAD choosing the steps, 23 runs (120 to 128 atoms): 43 to 216 s each on 16 vCPUs (AMD EPYC, AMD EPYC 9755, Intel Xeon, Intel Xeon Platinum 8488C).", "r²SCAN+rVV10 single point in our DFT code, with a search for lower electronic states, 23 runs (120 to 128 atoms): 70 to 396 s each on 16 vCPUs (AMD EPYC, AMD EPYC 9755, Intel Xeon).", "search for low forms with the learned potential PET-MAD and D3(BJ), 22 runs (122 to 150 atoms): 722 to 8,213 s each on 16 vCPUs (AMD EPYC, Intel Xeon).", "search for low forms with the learned potential PET-MAD and D3(BJ), 2 runs (120 to 122 atoms): 1,525 to 2,192 s each on 32 vCPUs (AMD EPYC).", "rev-vdW-DF2 single point in our DFT code, with a search for lower electronic states, 5 runs (120 to 128 atoms): 56 to 156 s each on 16 vCPUs (AMD EPYC, AMD EPYC 9755).", "RPBE single point in our DFT code, with a search for lower electronic states, 5 runs (120 to 128 atoms): 35 to 114 s each on 16 vCPUs (AMD EPYC, AMD EPYC 9755).", "HSE06-D3(BJ) single point in our DFT code, with a search for lower electronic states, 4 runs (120 to 128 atoms): 15 to 19 s each on one H100.", "ωB97M-V single point in our DFT code, with a search for lower electronic states, 2 runs (120 to 122 atoms): 31 to 50 s each on one H200.", "ωB97M-V single point in our DFT code, with a search for lower electronic states, 3 runs (122 to 128 atoms): 39 to 45 s each on one H100.", "search for a molecule's low forms with the learned potential OrbMol-v2, 4 runs (2 to 6 atoms): 7 to 16 s each on 8 vCPUs (AMD EPYC).", "r²SCAN+rVV10 relaxation of a molecule in our DFT code, with the learned potential OrbMol-v2 choosing the steps, 4 runs (2 to 6 atoms): 11 to 29 s each on 16 vCPUs (AMD EPYC).", "r²SCAN+rVV10 single point of a molecule in our DFT code, with a search for lower electronic states, 4 runs (2 to 6 atoms): 32 to 73 s each on 8 vCPUs (AMD EPYC).", "rev-vdW-DF2 single point of a molecule in our DFT code, with a search for lower electronic states, 4 runs (2 to 6 atoms): 18 to 61 s each on 8 vCPUs (AMD EPYC).", "RPBE single point of a molecule in our DFT code, with a search for lower electronic states, 4 runs (2 to 6 atoms): 9 to 32 s each on 8 vCPUs (AMD EPYC).", "HSE06-D3(BJ) single point of a molecule in our DFT code, with a search for lower electronic states, 3 runs (2 to 3 atoms): 17 to 20 s each on 8 vCPUs (AMD EPYC).", "ωB97M-V single point of a molecule in our DFT code, with a search for lower electronic states, 3 runs (2 to 3 atoms): 60 to 92 s each on 8 vCPUs (AMD EPYC).", "HSE06-D3(BJ) single point in our DFT code, with a search for lower electronic states (122 atoms): 17 s on one H200.", "HSE06-D3(BJ) single point of a molecule in our DFT code, with a search for lower electronic states (6 atoms): 15 s on one H200.", "ωB97M-V single point of a molecule in our DFT code, with a search for lower electronic states (6 atoms): 20 s on one H200.", "r²SCAN+rVV10 single point of the bulk crystal in our DFT code, with a search for lower electronic states (40 atoms): 20 s on 16 vCPUs (AMD EPYC).", "rev-vdW-DF2 single point of the bulk crystal in our DFT code, with a search for lower electronic states (40 atoms): 20 s on 16 vCPUs (Intel Xeon).", "RPBE single point of the bulk crystal in our DFT code, with a search for lower electronic states (40 atoms): 14 s on 16 vCPUs (Intel Xeon).", "HSE06-D3(BJ) single point of the bulk crystal in our DFT code, with a search for lower electronic states (40 atoms): 23 s on one H100.", "ωB97M-V single point of the bulk crystal in our DFT code, with a search for lower electronic states (40 atoms): 45 s on one H200."]}